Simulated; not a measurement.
{"step": "CH3O* → CH3* + O*", "face": "Mo₅Si₃(110)", "about": "Part of a network of reactions for the thermal atomic layer deposition of Mo5Si3 on itself. The slab was cut from the crystal at rev-vdW-DF2's lattice (a = 9.661, c = 4.905 Å), and is 6.8 Å thick, with its lowest 39% of atoms held and Si outermost. In rev-vdW-DF2 it had the lowest surface energy of 18 endings of 3 low-index faces that aren't polar, each in its smallest cell, at chemical potentials midway between those of the film's equilibria with its two neighbouring solids. In rev-vdW-DF2's tests of this slab with Cl, CO and an adatom, a finer k-mesh than the energies' moved an energy of adsorption by up to 0.01 eV (0.7%), a wider cell (where the site was the same) by 0.010 eV (0.5%), and more held layers by 0.11 eV (5.8%), where the percentages are of those energies' mean size.", "method": "Plane-wave PAW DFT in our DFT code. rev-vdW-DF2 made the structures and vibrations, from starts that learned potentials proposed, and r²SCAN+rVV10, optB88-vdW and RPBE are single points on those structures. optB88-vdW is close kin to rev-vdW-DF2, so their agreement shows little, and RPBE has no dispersion, so it binds large fragments too weakly. A star marks what is adsorbed. Each fragment is alone in its cell on a clean face, where a film that grows is crowded and rough. Energies are electronic, with no zero-point energy unless they say so. The slab is Mo30Si24, with its lowest 21 atoms held, in a cell of 1.01 nm² by 22.5 Å, with a dipole correction. Its k-mesh is 2×2 shifted for structures and 3×3 for energies, which are extrapolated from a Gaussian smearing of 0.2 eV. Each energy had a search for lower electronic states. rev-vdW-DF2's also tested for a magnet, and the other methods have spin only where it found one. Wavenumbers are with the slab held still, so by the reduced mass the stretch of a bond to one of its atoms is too low, by up to about half where that atom is much the lighter. Reactants and products are each at their lowest found, and apart, from runs that aren't among those timed here. Atoms count as bonded within 1.22 times the sum of their covalent radii plus 0.1 Å, and hollows of different stacking aren't told apart.", "search": "The learned potential PET-MAD began 18 scans and 40 guesses with the bonds half made, and refined the lowest, which it also tried at 24 other places. Another learned potential climbed from 32 copies of the lowest tops. DFT tried 4 of the lowest paths, and a lower one may exist. Moves between sites and conformers are taken to be faster than the step. One calculator jumped between all these structures, which is the likely cause of any warning on its trajectory's energy.", "known_errors": ["Against 15 barriers of small molecules on Ru, Rh, Ir and NiAl, derived from measurements (three are those of functionals that match molecular beams, one of them RPBE), the mean absolute error was 0.41 eV (46% of the mean size) in rev-vdW-DF2, 0.50 (55%) in r²SCAN+rVV10, 0.35 (39%) in optB88-vdW and 0.16 (18%) in RPBE. On average rev-vdW-DF2 put the 7 from the gas 0.56 eV (77%) too low, the 5 splittings on the surface 0.29 eV (31%) too low and the 3 recombinations 0.28 eV (22%) too high. In rev-vdW-DF2, 29 differences between them of over 0.2 eV (0.87 on average) were 58% off, and 86% had the right sign. So rev-vdW-DF2 missed our pass mark (0.2 eV and 25%, with differences under 50% off and 85% right in sign). RPBE met it. Trends between faces are barely tested. No measured case had a halogen, a precursor or a large ligand, or was on Mo or a silicide.", "A random 162 steps were searched again on PET-MAD alone, about three times as hard and from another seed. In rev-vdW-DF2 its top was over 0.1 eV lower (about 14% of a typical barrier) in 24, and that much higher in 11. Only 10 of the lower ones were converged saddles that lead to the products, and those were at most 0.5 eV lower.", "As a test of the program alone, VASP made r²SCAN+rVV10 single points on the same structures for 1099 steps of smaller fragments without spin. Its barriers differed from our DFT code's by a mean 0.004 eV (0.6% of their mean size), and by at most 0.03."], "outcome": "The top is a saddle that was converged on DFT's forces, with a negative curvature along its mode. DFT relaxations from its two sides gave the structures before and after it. Those could stop at 0.05 eV/Å, so either may be a shelf and no true minimum.", "top_above_the_reactants_eV": {"rev-vdW-DF2": 1.32, "r²SCAN+rVV10": 1.25, "optB88-vdW": 1.27, "RPBE": 1.29, "range": "0.07 eV, 5% of their mean size (0.07 eV without RPBE)"}, "reaction_energy_eV": {"rev-vdW-DF2": -0.98, "r²SCAN+rVV10": -1.08, "optB88-vdW": -0.95, "RPBE": -0.84, "range": "0.24 eV, 25% of their mean size (0.13 eV without RPBE)", "signs": "agree"}, "rates": {"about": "By transition-state theory, at kT/h over the highest in free energy of the top and the two sides, with no tunnelling, diffusion or count of equivalent paths. Where two fragments meet, a constant is per site, and is to be multiplied by both coverages. The adsorbate's atoms vibrate harmonically on a rigid slab, with imaginary modes and those under 50 cm⁻¹ raised to that, which understates the entropy of what is loosely bound.", "°C": [200, 300, 400], "forward": {"rev-vdW-DF2_zero_point_change_to_the_top_eV": -0.16, "rev-vdW-DF2_prefactor_over_the_top_at_300_°C_per_s": "1.1e+14", "log10_rate_constant_per_s": {"rev-vdW-DF2": [1.5, 3.8, 5.5], "r²SCAN+rVV10": [2.2, 4.4, 5.9], "optB88-vdW": [2.0, 4.2, 5.8], "RPBE": [1.9, 4.1, 5.7], "range": [0.7, 0.6, 0.4], "range_without_RPBE": [0.7, 0.6, 0.4]}}, "backward": {"rev-vdW-DF2_zero_point_change_to_the_top_eV": -0.06, "rev-vdW-DF2_prefactor_over_the_top_at_300_°C_per_s": "3.9e+14", "log10_rate_constant_per_s": {"rev-vdW-DF2": [-9.4, -5.1, -2.1], "r²SCAN+rVV10": [-9.8, -5.4, -2.3], "optB88-vdW": [-8.6, -4.4, -1.5], "RPBE": [-7.5, -3.6, -0.8], "range": [2.3, 1.8, 1.5], "range_without_RPBE": [1.2, 1.0, 0.8]}}}, "in_rev-vdW-DF2": {"apart": {"CH3O*": "O to 2 Mo", "CH3*": "C to 2 Mo; H to 1 Mo", "O*": "O to 2 Mo and 1 Si"}, "along_the_path": {"before": {"eV_against_the_top_on_the_structures_mesh": -1.14, "parting_C1–O5_Å": 1.45, "bonded": "O to 2 Mo and 1 Si"}, "top": {"eV_against_the_top_on_the_structures_mesh": 0.0, "parting_C1–O5_Å": 2.24, "bonded": "O to 2 Mo and 1 Si"}, "after": {"eV_against_the_top_on_the_structures_mesh": -2.27, "parting_C1–O5_Å": 3.96, "bonded": "C to 2 Mo; H to 1 Mo; O to 2 Mo and 1 Si"}}, "at_the_top": {"bonds_to_the_slab_Å": {"O5–Si(s)": [1.77], "O5–Mo(s)": [2.13, 2.13]}, "own_bonds_Å": {"C1–H2": 1.09, "C1–H3": 1.09, "C1–H4": 1.09}, "bader_charge_e": -1.14, "bader_charges_e": {"C1": -0.01, "H2": 0.05, "H3": 0.06, "H4": 0.05, "O5": -1.29}, "work_function_eV": {"clean": 4.92, "with_it": 4.64}, "d_band_centre_of_the_bonded_atoms_when_clean_eV": -0.32, "moment_of_the_cell_μB": 0.67, "largest_move_of_a_slab_atom_Å": 0.11, "wavenumbers_cm-1": "254i 50 67 82 330 375 418 474 508 786 1356 1360 3021 3195 3201", "structure_Å": "C1 0.00 0.00 2.34; H2 0.04 -1.08 2.27; H3 -0.93 0.48 2.63; H4 0.93 0.56 2.37; O5 -0.39 0.40 0.17; Si(s) 0.66 -0.58 -0.87; Mo(s) -0.27 2.20 -0.97; Mo(s) -2.18 0.14 -0.97"}}, "run_times": ["a search for a fragment's poses with the learned potential PET-MAD (59 atoms): 100 s on 16 vCPUs (AMD EPYC).", "a search for a step's saddles with the learned potential PET-MAD (59 atoms): 1,324 s on 16 vCPUs (Intel Xeon).", "rev-vdW-DF2 search for a saddle and its ends in our DFT code, with the learned potential PET-MAD choosing the steps, 3 runs (59 atoms): 607 to 1,102 s each on 16 vCPUs (AMD EPYC, Intel Xeon).", "rev-vdW-DF2 relaxation of a slab in our DFT code (54 atoms): 20 s on 16 vCPUs (AMD EPYC).", "rev-vdW-DF2 single point on a slab in our DFT code, with a search for lower electronic states, 4 runs (54 to 59 atoms): 14 to 355 s each on 16 vCPUs (AMD EPYC, Intel Xeon).", "r²SCAN+rVV10 single point on a slab in our DFT code, with a search for lower electronic states, 3 runs (54 to 59 atoms): 105 to 283 s each on 16 vCPUs (AMD EPYC, Intel Xeon).", "optB88-vdW single point on a slab in our DFT code, with a search for lower electronic states, 3 runs (54 to 59 atoms): 19 to 185 s each on 16 vCPUs (AMD EPYC).", "RPBE single point on a slab in our DFT code, with a search for lower electronic states, 3 runs (54 to 59 atoms): 16 to 125 s each on 16 vCPUs (AMD EPYC).", "searches for saddles and their ends with a learned potential, and not DFT (59 atoms): 29 s on one shared H100.", "rev-vdW-DF2 force constants of an adsorbate by finite differences in our DFT code, 2 runs (59 atoms): 374 to 784 s each on 16 vCPUs (AMD EPYC, Intel Xeon)."]}